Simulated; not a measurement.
{"material": "amorphous SiO₂/largely crystalline HfO₂ with an oxide layer of 75% Ti and 25% Mo", "family": "dipole layers between amorphous silica and largely crystalline hafnia", "design": {"dopant": "Ti", "codopant": "Mo", "share": 25}, "added_cations_1e14_per_cm2": {"Mo": 1.81, "Ti": 5.44}, "method": "Learned potentials made this structure. NEP89 quenched the two films, and PET-MAD relaxed them, and then, with every mass set to 25 u, melted the middle of the stack at 5000 K, held it at 3200 K for 4.5 ps, cooled it to 1400 K in 9 ps and then to 100 K, and relaxed it. r²SCAN at 500 eV (PAW, Γ point, dipole correction) then relaxed it for up to 12 steps, towards 0.12 eV/Å. Atoms tagged 0 stayed where the potentials put them, and those tagged 2 moved as one body. The undoped stacks' and crystalline oxides' values were calculated beforehand in the DFT code, with the same PAW files. A threshold shift is the vacuum step of a blank, which is the same stack with a layer of HfO₂, less this stack's.", "check_against_measurements": "This method missed its check: for six elements, differences between mean shifts were 0.32 V off, where 0.25 was allowed and predicting no change gives 0.44. That supports a large change's direction, and not its size. The other quantities are unchecked. No measured shift was compared for Mo. Measured with Ti alone, in other stacks: about +0.25 V for 1 nm of its oxide (Maeng et al., Applied Physics Letters 96, 082905, 2010).", "limits": "There is no silicon channel, gate metal or fixed charge, and the layer was put at the interface by hand. The potentials have no explicit long-range electrostatics. PET-MAD's energies favour large dipoles more than r²SCAN's do, so it probably exaggerates differences between layers. The slab's free faces can set its gap. The melt's height is fixed by an assumed volume for each oxide, which the added thickness mostly repeats.", "note": "This is one small glass. Its step scatters from glass to glass by 0.6 to 1.2 V, depending on the layer, so only the mean of many is a prediction. A state's shares are as the DFT code divides it among the atoms, and another division would give other shares.", "zero_of_the_shifts": "The blank only adds HfO₂ to HfO₂, which should shift nothing, yet its vacuum step lies 0.26 ± 0.05 V from that of the stack with no layer, for an unknown cause. So the zero of these shifts is unsure by about that much, and those from the blank were mostly more negative than the measured ones. This layer's mean shift is negative from the blank and positive from the stack with no layer, so the calculation doesn't show which way it moves a threshold.", "threshold_shift_of_all_cells_V": {"mean": -0.128, "standard_error": 0.061, "cells": 125, "mean_from_the_stack_with_no_layer": 0.131}, "r2SCAN": {"vacuum_step_hafnia_less_silica_eV": -1.02, "slab_gap_eV": 2.842, "highest_filled_state_shares": {"Si": 0.0, "O": 0.95, "Hf": 0.05, "Ti": 0.0, "Mo": 0.0}, "lowest_empty_state_shares": {"Si": 0.01, "O": 0.4, "Hf": 0.04, "Ti": 0.03, "Mo": 0.52}, "threshold_shift_V": -0.846, "largest_force_left_eV_per_angstrom": 0.271, "dopants": {"Mo": {"effective_coordination_number": 3.73, "oxygen_bond_angstrom": 1.79, "share_of_its_oxygens_on_Si": 0.11, "share_of_its_oxygens_on_Hf": 0.67}, "Ti": {"effective_coordination_number": 4.41, "oxygen_bond_angstrom": 1.872, "share_of_its_oxygens_on_Si": 0.38, "share_of_its_oxygens_on_Hf": 0.62}}, "Si_O_Si_bridges": 41, "oxygens_on_one_Si": 14, "O_O_bonds": 0}, "structure_from_the_learned_potentials": {"cell_angstrom": [10.5, 10.5, 29.0], "elements": "Si O O O O Si O Si O O O O O O O O Si O O O O Si Si O Si Si Si Si O O O O O O O O O Si O O O Si Si O O O Si O Si Si Si Si O O Si O O O O O O O Si Si O O Si Si O Si O O O O O O O Hf O O O O O O Hf Hf Hf Hf Hf Hf Hf O O Hf Hf Hf Hf Hf Hf Hf Hf Hf Hf O O O O O Hf O O O Hf O O Hf O O O O O O O O O O O O O Hf O O Hf O O O O O Hf O O O O O O Ti O Ti O O Ti O O Mo O Ti Mo O O Ti O O O O O O O Ti O O", "tags": "00000110011001011111111110001000100000011011111001110100100101001111111022111212111212111222212111111221221221112122111222122212221122221112211211111111111111111111111111", "positions_angstrom": [[9.438, 1.567, 7.194], [3.667, 6.087, 7.354], [10.252, 8.343, 5.574], [7.912, 2.169, 7.347], [0.241, 3.894, 8.476], [9.999, 0.081, 12.55], [9.206, 7.881, 14.762], [0.986, 3.529, 7.102], [6.335, 0.138, 7.109], [8.63, 5.69, 12.799], [4.393, 10.366, 10.601], [3.45, 8.221, 8.877], [4.907, 9.695, 5.217], [2.441, 4.214, 11.928], [9.073, 8.654, 8.073], [0.036, 3.965, 12.939], [1.014, 4.973, 12.127], [6.113, 1.376, 11.73], [0.539, 5.278, 10.622], [2.74, 8.352, 11.351], [10.078, 0.35, 10.958], [6.292, 7.073, 10.553], [6.177, 2.272, 13.093], [5.783, 5.89, 20.017], [9.93, 4.855, 9.542], [6.342, 1.71, 7.464], [2.511, 9.424, 8.287], [1.383, 8.343, 5.777], [1.391, 2.207, 10.41], [2.467, 2.821, 7.225], [5.47, 8.047, 7.157], [5.261, 2.635, 6.648], [7.018, 3.579, 12.602], [9.355, 0.16, 6.414], [1.267, 4.969, 6.428], [10.402, 2.577, 6.338], [9.43, 6.233, 8.814], [3.481, 10.419, 5.629], [10.253, 1.352, 8.588], [1.714, 10.278, 9.402], [5.432, 6.559, 9.282], [2.72, 5.62, 6.107], [2.564, 2.668, 11.425], [6.558, 5.704, 11.312], [5.86, 1.675, 9.054], [10.299, 8.073, 10.458], [10.208, 2.861, 14.101], [7.583, 8.795, 5.829], [6.082, 9.27, 6.294], [5.119, 1.34, 10.459], [4.155, 9.098, 11.593], [9.122, 7.715, 9.381], [2.229, 6.995, 5.344], [8.668, 9.855, 13.123], [9.071, 9.065, 6.485], [2.196, 9.582, 5.059], [5.622, 2.897, 16.518], [1.453, 8.596, 7.383], [3.56, 4.339, 5.441], [7.669, 7.801, 10.106], [3.37, 10.364, 7.269], [3.98, 9.544, 13.206], [4.518, 7.212, 8.166], [3.714, 2.834, 6.128], [0.691, 9.483, 12.867], [8.669, 4.278, 10.459], [8.697, 9.402, 14.697], [7.769, 4.759, 11.788], [2.332, 8.567, 16.074], [0.618, 0.905, 9.847], [3.977, 2.471, 10.684], [3.457, 1.497, 5.198], [0.551, 9.825, 21.915], [4.056, 2.051, 22.123], [0.704, 6.246, 18.485], [5.766, 8.654, 20.263], [2.28, 3.5, 20.36], [7.554, 0.579, 23.504], [2.802, 5.751, 16.821], [7.55, 9.825, 21.916], [4.214, 8.468, 18.23], [5.294, 5.817, 17.38], [5.023, 5.024, 14.821], [5.802, 6.986, 23.934], [9.388, 7.329, 18.755], [4.054, 0.578, 23.502], [7.646, 4.746, 19.844], [7.612, 10.183, 19.708], [0.999, 10.164, 16.444], [2.302, 8.416, 22.399], [9.303, 3.17, 22.419], [9.301, 4.544, 23.888], [2.304, 1.729, 23.939], [5.994, 7.381, 18.64], [5.803, 8.416, 22.399], [0.572, 10.142, 19.76], [5.735, 2.254, 18.67], [6.478, 0.782, 15.917], [2.383, 7.39, 18.176], [1.26, 4.46, 16.474], [4.078, 9.965, 19.774], [7.552, 5.836, 23.514], [4.052, 5.836, 23.513], [7.721, 6.211, 18.364], [9.302, 6.985, 23.934], [5.801, 9.79, 23.866], [9.001, 3.189, 15.139], [2.3, 4.544, 23.888], [5.804, 3.168, 22.42], [4.046, 3.56, 18.554], [3.122, 6.099, 19.549], [2.289, 8.7, 20.033], [0.552, 5.835, 23.512], [7.356, 3.549, 18.215], [4.051, 4.576, 21.934], [0.554, 0.579, 23.502], [4.682, 7.703, 15.091], [5.88, 3.42, 20.34], [9.448, 8.631, 20.262], [0.552, 4.577, 21.933], [5.802, 4.544, 23.888], [7.553, 4.578, 21.933], [2.331, 1.781, 12.761], [0.553, 2.054, 22.124], [9.306, 9.788, 23.867], [2.301, 6.985, 23.932], [3.991, 1.034, 18.357], [4.053, 7.299, 22.117], [0.552, 7.299, 22.116], [9.303, 8.415, 22.399], [2.426, 0.485, 15.191], [9.342, 0.604, 19.694], [2.305, 3.168, 22.419], [9.304, 1.728, 23.941], [7.552, 7.299, 22.116], [7.555, 2.054, 22.125], [9.301, 3.429, 20.277], [9.787, 4.444, 17.517], [0.4, 4.498, 19.747], [5.806, 1.728, 23.941], [2.304, 9.791, 23.868], [7.058, 0.859, 17.812], [9.375, 5.923, 20.177], [4.048, 9.824, 21.914], [7.875, 5.578, 15.697], [2.513, 2.122, 18.919], [4.671, 2.333, 13.803], [8.32, 4.103, 16.651], [7.276, 9.575, 15.4], [4.759, 10.274, 15.936], [2.898, 2.086, 14.453], [0.198, 5.583, 15.233], [10.072, 1.482, 13.311], [3.799, 9.115, 15.009], [3.066, 3.436, 15.888], [1.029, 8.042, 11.806], [4.59, 4.527, 16.351], [0.501, 8.783, 18.007], [5.842, 0.691, 20.036], [4.194, 4.791, 20.003], [1.033, 2.826, 15.044], [7.061, 1.567, 14.231], [1.29, 3.358, 18.192], [2.307, 0.802, 20.235], [1.111, 6.472, 12.76], [9.785, 10.283, 15.556], [5.402, 8.09, 11.454], [9.138, 6.111, 14.516], [7.633, 8.654, 18.38], [1.219, 0.799, 18.022]]}, "structure_after_r2SCAN": {"cell_angstrom": [10.5, 10.5, 29.0], "elements": "Si O O O O Si O Si O O O O O O O O Si O O O O Si Si O Si Si Si Si O O O O O O O O O Si O O O Si Si O O O Si O Si Si Si Si O O Si O O O O O O O Si Si O O Si Si O Si O O O O O O O Hf O O O O O O Hf Hf Hf Hf Hf Hf Hf O O Hf Hf Hf Hf Hf Hf Hf Hf Hf Hf O O O O O Hf O O O Hf O O Hf O O O O O O O O O O O O O Hf O O Hf O O O O O Hf O O O O O O Ti O Ti O O Ti O O Mo O Ti Mo O O Ti O O O O O O O Ti O O", "tags": "00000110011001011111111110001000100000011011111001110100100101001111111022111212111212111222212111111221221221112122111222122212221122221112211211111111111111111111111111", "positions_angstrom": [[9.438, 1.567, 7.194], [3.667, 6.087, 7.354], [10.252, 8.343, 5.574], [7.912, 2.169, 7.347], [0.241, 3.894, 8.476], [10.37, 0.102, 12.546], [9.906, 7.739, 14.773], [0.986, 3.529, 7.102], [6.335, 0.138, 7.109], [8.961, 5.847, 12.643], [4.555, 10.403, 10.651], [3.45, 8.221, 8.877], [4.907, 9.695, 5.217], [2.53, 4.163, 11.952], [9.073, 8.654, 8.073], [0.195, 4.07, 13.194], [1.129, 4.947, 12.127], [6.404, 1.507, 11.551], [0.639, 5.219, 10.622], [3.042, 8.26, 11.391], [10.151, 0.401, 10.975], [6.433, 7.056, 10.528], [6.617, 2.28, 12.961], [6.896, 5.802, 19.901], [9.99, 4.872, 9.537], [6.342, 1.71, 7.464], [2.511, 9.424, 8.287], [1.383, 8.343, 5.777], [1.494, 2.189, 10.448], [2.467, 2.821, 7.225], [5.47, 8.047, 7.157], [5.261, 2.635, 6.648], [7.415, 3.648, 12.659], [9.355, 0.16, 6.414], [1.267, 4.969, 6.428], [10.402, 2.577, 6.338], [9.43, 6.233, 8.814], [3.481, 10.419, 5.629], [10.253, 1.352, 8.588], [1.749, 10.286, 9.413], [5.488, 6.607, 9.282], [2.72, 5.62, 6.107], [2.722, 2.627, 11.422], [6.718, 5.691, 11.296], [5.896, 1.688, 9.015], [10.498, 8.088, 10.364], [10.717, 2.768, 14.257], [7.583, 8.795, 5.829], [6.082, 9.27, 6.294], [5.251, 1.382, 10.446], [4.408, 9.107, 11.623], [9.234, 7.732, 9.379], [2.229, 6.995, 5.344], [9.199, 9.772, 13.263], [9.071, 9.065, 6.485], [2.196, 9.582, 5.059], [6.528, 2.83, 16.427], [1.453, 8.596, 7.383], [3.56, 4.339, 5.441], [7.811, 7.808, 10.137], [3.37, 10.364, 7.269], [4.411, 9.558, 13.217], [4.518, 7.212, 8.166], [3.714, 2.834, 6.128], [1.12, 9.538, 12.659], [8.784, 4.257, 10.446], [9.478, 9.272, 14.798], [8.01, 4.858, 11.793], [3.395, 8.601, 16.128], [0.665, 0.939, 9.836], [4.104, 2.512, 10.62], [3.457, 1.497, 5.198], [1.653, 9.726, 21.838], [5.157, 1.952, 22.046], [1.787, 6.094, 18.369], [6.864, 8.562, 20.156], [3.362, 3.412, 20.283], [8.656, 0.48, 23.426], [3.797, 5.735, 16.718], [8.652, 9.725, 21.839], [5.305, 8.368, 18.139], [6.31, 5.71, 17.255], [5.837, 4.973, 14.723], [6.904, 6.886, 23.857], [10.461, 7.222, 18.66], [5.155, 0.478, 23.425], [8.716, 4.642, 19.778], [8.632, 10.094, 19.609], [1.909, 10.067, 16.434], [3.404, 8.317, 22.322], [10.405, 3.07, 22.342], [10.403, 4.444, 23.811], [3.406, 1.63, 23.862], [7.065, 7.266, 18.515], [6.905, 8.316, 22.322], [1.609, 10.03, 19.719], [6.725, 2.134, 18.635], [7.558, 0.969, 15.814], [3.45, 7.33, 18.102], [2.136, 4.502, 16.468], [5.149, 9.861, 19.706], [8.654, 5.736, 23.436], [5.154, 5.737, 23.436], [8.812, 6.029, 18.148], [10.404, 6.885, 23.857], [6.903, 9.691, 23.789], [9.564, 2.751, 15.424], [3.402, 4.444, 23.811], [6.905, 3.068, 22.343], [5.069, 3.482, 18.477], [4.244, 6.027, 19.441], [3.366, 8.601, 19.94], [1.654, 5.736, 23.435], [8.305, 3.457, 18.17], [5.152, 4.476, 21.857], [1.655, 0.48, 23.425], [5.791, 7.936, 14.973], [6.933, 3.334, 20.272], [10.573, 8.496, 20.191], [1.653, 4.478, 21.856], [6.904, 4.444, 23.81], [8.655, 4.478, 21.856], [2.746, 1.724, 12.751], [1.655, 1.954, 22.046], [10.407, 9.689, 23.79], [3.403, 6.886, 23.855], [5.011, 0.927, 18.309], [5.154, 7.2, 22.04], [1.653, 7.199, 22.038], [10.405, 8.315, 22.322], [3.225, 0.501, 15.208], [10.379, 0.478, 19.648], [3.406, 3.068, 22.342], [10.405, 1.628, 23.864], [8.654, 7.199, 22.039], [8.656, 1.954, 22.048], [10.37, 3.324, 20.205], [10.76, 4.315, 17.549], [1.46, 4.392, 19.679], [6.907, 1.629, 23.864], [3.405, 9.691, 23.79], [8.054, 0.79, 17.81], [10.421, 5.827, 20.077], [5.15, 9.725, 21.837], [8.725, 5.34, 15.421], [3.525, 2.019, 18.856], [5.159, 2.4, 13.693], [9.22, 4.159, 16.726], [8.163, 9.604, 15.625], [5.739, 10.561, 15.711], [3.479, 2.107, 14.4], [0.957, 5.527, 15.271], [10.595, 1.494, 13.303], [4.769, 9.255, 15.01], [3.854, 3.426, 15.809], [1.283, 8.04, 11.689], [5.468, 4.464, 16.261], [1.517, 8.644, 17.949], [6.864, 0.607, 20.023], [5.268, 4.69, 19.925], [1.655, 2.858, 15.02], [7.571, 1.415, 13.907], [2.321, 3.277, 18.126], [3.357, 0.708, 20.182], [1.201, 6.468, 12.732], [10.708, 10.11, 15.497], [5.644, 8.114, 11.45], [9.941, 6.002, 14.29], [8.731, 8.502, 18.333], [2.21, 0.689, 17.996]]}, "run_times": ["melt and quench of 2 cells with the learned potential PET-MAD, 64 runs (170 atoms): 2,052 to 5,872 s each on 4 vCPUs (AMD EPYC, Intel Xeon).", "r²SCAN relaxation, 127 runs (170 atoms): 117 to 719 s each on 16 vCPUs (AMD EPYC, Intel Xeon).", "HSE06 single point, 4 runs (170 atoms): 478 to 1,026 s each on 16 vCPUs (AMD EPYC, Intel Xeon)."]}